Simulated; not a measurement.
{"formula": "Cu2ZnSnS4", "space_group": "P-42c", "property": "dielectric response", "method": {"name": "r²SCAN perturbation theory, at 0 K", "program": "dft", "known_error": "In our tests against measurements, in r²SCAN, electronic permittivities over 5, in transition metals' compounds, were typically 16% too high (12 crystals), and static ones under 20 in those compounds were 13% off (10, mostly measured at room temperature)."}, "notes": ["In our tests on crystals that have gaps under 1.5 eV and no Pb or Bi, the electronic permittivity was up to 40% off.", "Our six compounds of Cu had electronic permittivities 15 to 38% too high.", "The indices and the reflectance, at normal incidence, hold well below the gap and above the vibrations, and the polarisability is by Clausius and Mossotti's relation. A single permittivity is a mean over directions, and the single index and the reflectance follow from the mean electronic permittivity. The principal indices are listed lowest first, and the birefringence is their spread.", "Tensors have x along a and y in the plane of a and b, and a Born tensor is that of the atom at its site's listed position, with a row for each direction of the field. An element's sites are numbered in the structure's order.", "The listed frequencies are harmonic, at Γ and transverse, with each degenerate set given once. Stability away from Γ wasn't calculated.", "The static permittivity is for a cell that keeps its shape, so it leaves out any part from a piezoelectric strain.", "The values leave out spin–orbit coupling.", "The remaining notes are on the crystal's structure and ground state.", "r²SCAN puts Cu's and Ag's filled d levels too high, so such a compound's gap is typically 0.6 to 1.1 eV too narrow, and can close."], "caution": "Some of these results are doubtful; see the notes after them.", "structure": {"cell": {"a": 5.414, "c": 10.822}, "sites": [["Cu", "2b", 0.5, 0, 0.25], ["Cu", "2e", 0, 0, 0], ["Zn", "2f", 0.5, 0.5, 0], ["Sn", "2d", 0, 0.5, 0.25], ["S", "8n", 0.235, 0.2571, 0.6209]], "relaxed_in": "r²SCAN", "starting_structure": "a calculated one from the Open Quantum Materials Database"}, "values": {"static_permittivity": 11.9, "electronic_permittivity": 9.32, "ionic_permittivity": 2.54, "refractive_index": 3.05, "principal_refractive_indices": [3.049, 3.056, 3.056], "birefringence": 0.007, "reflectance_below_the_gap": 0.257, "electronic_polarisability_Å3_per_formula_unit": 27.8, "static_permittivity_tensor": [[11.6, 0, 0], [0, 11.6, 0], [0, 0, 12.3]], "electronic_permittivity_tensor": [[9.34, 0, 0], [0, 9.34, 0], [0, 0, 9.3]], "born_charges_e": [{"site": "Cu1", "mean": 0.78, "tensor": [[0.76, 0, 0], [0, 0.71, 0], [0, 0, 0.88]]}, {"site": "Cu2", "mean": 0.8, "tensor": [[0.82, 0.35, 0], [-0.35, 0.82, 0], [0, 0, 0.78]]}, {"site": "Zn", "mean": 2.07, "tensor": [[1.97, 0.32, 0], [-0.32, 1.97, 0], [0, 0, 2.26]]}, {"site": "Sn", "mean": 3.19, "tensor": [[3.22, 0, 0], [0, 3.13, 0], [0, 0, 3.22]]}, {"site": "S", "mean": -1.71, "tensor": [[-1.53, 0.37, -0.24], [0.01, -1.82, 0.66], [0, 0.66, -1.79]]}], "infrared_active_frequencies_cm-1": [67, 69, 76, 81, 82, 97, 100, 149, 158, 166, 236, 245, 264, 283, 288, 290, 329, 332, 344], "permittivity_that_each_adds": [0.0, 0.0, 0.04, 0.06, 0.0, 0.02, 0.0, 0.01, 0.01, 0.02, 0.62, 0.73, 0.0, 0.22, 0.15, 0.1, 0.19, 0.18, 0.18], "other_optical_frequencies_cm-1": [86, 93, 118, 134, 259, 280, 286, 289, 307, 317, 324, 325, 357], "highest_polar_longitudinal_frequency_cm-1": 357}, "measured": ["Measured on ZnCu2SnS4 (I-4): electronic permittivity 7 (room-temperature ellipsometry).", "Measured on Cu2ZnSnS4 (I-4): electronic permittivity 6.95 (Sellmeier extrapolation to infinite wavelength, spectroscopic ellipsometry).", "Measured on ZnCu2SnS4 (I-4): highest zone-centre phonon 352 cm⁻¹ (single crystal, polarised Raman scattering).", "Measured on Cu2ZnSnS4 (I-4): refractive index 2.812 (at 619.9 nm, 300 K, spectroscopic ellipsometry).", "Measured on Cu2ZnSnS4 (I-4): refractive index 1.912 (at 193.7 nm, 300 K, spectroscopic ellipsometry).", "Measured on Cu2ZnSnS4 (I-4): refractive index 2.715 (at 400 nm, 300 K, spectroscopic ellipsometry)."], "ground_state": {"method": "r²SCAN", "program": "dft", "energy_above_hull_meV_per_atom": 3, "magnetic_order": "none"}, "notes_on_the_results": {"notes": ["The k-mesh may be coarse for the vibrations. It wasn't refined further, since a small error in their forces would change the static permittivity by under 4%.", "The least direct gap is only 0.45 eV in r²SCAN, whose gaps are usually too narrow, so the electronic permittivity and the figures that grow with it may be too large. In our tests r²SCAN's ε∞ was 7% above measurement in GaAs, but 29% in Cu₂O, whose band edge has d states.", "Of the 2.54 that the ions add to the mean permittivity, 0.73 comes from the vibration at 245 cm⁻¹ (kinetic energy 75% S and 17% Cu), 0.62 from that at 236 cm⁻¹ (73% S and 18% Cu) and 0.22 from that at 283 cm⁻¹ (75% S and 20% Zn). The polar vibrations' mean frequency, weighted by what each adds and taken over inverse squares, is 254 cm⁻¹. That leaves out those under 82 cm⁻¹, which together add only 0.10.", "The lowest optical vibration's kinetic energy is 50% Cu, 25% Sn and 18% S, and the highest one's 82% S and 18% Sn."]}, "run_times": {"this_property": ["r²SCAN DFPT Γ-point phonons, permittivity and Born charges with their ground state (16 atoms, 128 k-points, further k-points of its own for the field's response): 3.6 min on 16 vCPUs (Intel Xeon)."]}}